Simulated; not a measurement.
{"formula": "BaP", "space_group": "Pbca", "property": "orbital make-up of the electronic states", "method": {"name": "r²SCAN+rVV10, with Löwdin's projections of the states", "program": "our DFT code", "known_error": "In our tests on 61 crystals, our DFT code and VASP agreed within 0.05 eV on a centre and 1 point on a share nine times in ten, but another choice of orbitals often changes a share by 10 to 60% of itself, and typically moves a centre by 0.1 eV, or by 0.3 for an early metal's d and 0.7 for a metal's p."}, "notes": ["Our DFT code projects the states on free atoms' orbitals, made orthogonal by Löwdin's method, and our own script averages over energy, so counts and shares are approximate.", "A shell's centre is the mean energy of the middle 80% of its filled states, over all its element's atoms, and its marks are the means around their 10% and 90% points. Its count includes its share of the bonds, so a formally empty shell has one too.", "Energies are from the valence-band top, and states are counted down to −17 eV. A shell may have gaps between its marks, so its centre is a mean and needn't be a level. Weight in a distant band can pull a mark far out, and the centre too.", "The shares of the highest filled and the lowest empty state are means over any states that are degenerate with them. Those within 0.3 eV can differ, since a flatter band nearby can outweigh that state.", "The rest of the states lies in shells that aren't named, such as most elements' outer s, or in no orbital, as between the atoms. Most metals' empty p shells aren't projected on, so their neighbours' counts and shares take in part of that weight.", "The empty d shell of Ba is projected on for the shares, and not for the counts.", "The d shell of Ba is wide enough to take in part of the neighbours' states, so its weight in the filled states can be too high.", "These states are calculated without spin–orbit coupling, which would split Ba 5p."], "caution": "The crystal's structure or ground state is in some doubt; see the notes after the results.", "structure": {"cell": {"a": 6.008, "b": 8.363, "c": 10.307}, "sites": [["Ba", "8c", 0.1108, 0.1797, 0.1269], ["P", "8c", 0.1113, 0.0319, 0.4177]], "relaxed_in": "r²SCAN+rVV10", "starting_structure": "a calculated one from the Alexandria database"}, "values": {"filled_shells": {"Ba 5p": {"electrons_per_atom": 6.0, "centre_eV": -13.47, "lower_mark_eV": -14.0, "upper_mark_eV": -12.7}, "P 3p": {"electrons_per_atom": 4.5, "centre_eV": -2.09, "lower_mark_eV": -5.6, "upper_mark_eV": -0.4}}, "shares_within_0.3_eV_of_the_valence_band_top_percent": {"P 3p": 70, "Ba 5d": 25, "the rest": 5}, "shares_within_0.3_eV_of_the_conduction_band_bottom_percent": {"Ba 5d": 79, "P 3p": 13, "the rest": 9}, "shares_of_the_highest_filled_state_percent": {"P 3p": 72, "Ba 5d": 25, "the rest": 3}, "shares_of_the_lowest_empty_state_percent": {"Ba 5d": 88, "P 3p": 9, "the rest": 3}}, "ground_state": {"method": "r²SCAN+rVV10", "program": "our DFT code", "energy_above_hull_meV_per_atom": 20, "magnetic_order": "none"}, "notes_on_the_results": {"notes": ["The highest energy at which Ba 5p holds most of the states is −13.06 eV, and the next band begins 1.45 eV above that.", "The remaining notes are on the crystal's structure and ground state.", "Another structure of this formula, one built by analogy with a form of SrP, in space group P-62m, lies 17 meV per atom below the crystal.", "At its size, the gap in r²SCAN+rVV10 is typically 20 to 40% too narrow, by our tests, and can be under half the real one."]}, "run_times": {"this_property": ["Our DFT code, r²SCAN+rVV10 single point with density of states, 2 runs (16 atoms, 60 k-points, 378-point k-mesh for the density of states): 33 to 50 s each on 16 vCPUs (AMD EPYC).", "Of these, the runs added for the analysis of the shells (methods run: r²SCAN+rVV10) used 13 vCPU-minutes.", "Of these, the runs added for the analysis of the band edges (methods run: r²SCAN+rVV10) used 8.8 vCPU-minutes.", "A calculation may also rest on runs that weren't added for it."]}}